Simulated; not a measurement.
{"formula": "Sr2Pd4Bi3Sb", "space_group": "P-4m2", "property": "orbital make-up of the electronic states", "method": {"name": "r²SCAN+rVV10, with Löwdin's projections of the states", "program": "our DFT code", "known_error": "In our tests on 61 crystals, our DFT code and VASP agreed within 0.05 eV on a centre and 1 point on a share nine times in ten, but another choice of orbitals often changes a share by 10 to 60% of itself, and typically moves a centre by 0.1 eV, or by 0.3 for an early metal's d and 0.7 for a metal's p."}, "notes": ["Our DFT code projects the states on free atoms' orbitals, made orthogonal by Löwdin's method, and our own script averages over energy, so counts and shares are approximate.", "A shell's centre is the mean energy of the middle 80% of its filled states, over all its element's atoms, and its marks are the means around their 10% and 90% points. Its count includes its share of the bonds, so a formally empty shell has one too.", "Energies are from the Fermi level, and states are counted down to −12 eV, or −17 for Bi 6s, Bi 6p, Sb 5s and Sb 5p. A shell may have gaps between its marks, so its centre is a mean and needn't be a level. Weight in a distant band can pull a mark far out, and the centre too.", "Densities of states are of both spins, and are converged to about 5%, except beside narrow peaks and in dips. Those at the Fermi level are averaged over about 0.1 eV, so beside a steep edge they take in its tail.", "The rest of the states lies in shells that aren't named, such as most elements' outer s, or in no orbital, as between the atoms. Most metals' empty p shells aren't projected on, so their neighbours' counts and shares take in part of that weight.", "The empty d shell of Sr is projected on for the shares, and not for the counts.", "The d shell of Sr is wide enough to take in part of the neighbours' states, so its weight at the Fermi level can be too high.", "These states are calculated without spin–orbit coupling, which would split Bi 6p and Sb 5p."], "values": {"filled_shells": {"Pd 4d": {"electrons_per_atom": 9.4, "centre_eV": -3.13, "lower_mark_eV": -4.5, "upper_mark_eV": -1.7}, "Bi 6s": {"electrons_per_atom": 1.8, "centre_eV": -11.31, "lower_mark_eV": -12.1, "upper_mark_eV": -5.6}, "Bi 6p": {"electrons_per_atom": 3.6, "centre_eV": -3.09, "lower_mark_eV": -5.1, "upper_mark_eV": -0.5}, "Sb 5s": {"electrons_per_atom": 1.7, "centre_eV": -9.48, "lower_mark_eV": -11.0, "upper_mark_eV": -3.4}, "Sb 5p": {"electrons_per_atom": 3.7, "centre_eV": -3.24, "lower_mark_eV": -5.6, "upper_mark_eV": -0.7}}, "states_at_the_fermi_level_per_eV_per_atom": 0.43, "mean_states_per_eV_per_atom_in_ranges_from_the_fermi_level": {"−1.5 to 0 eV": 0.56, "−0.3 to 0 eV": 0.47, "0 to 0.3 eV": 0.42, "0 to 1.5 eV": 0.35}, "shares_at_the_fermi_level_percent": {"Bi 6p": 39, "Pd 4d": 26, "Sr 4d": 17, "Sb 5p": 7, "Bi 6s": 2, "Sb 5s": 2, "the rest": 7}, "states_at_the_fermi_level_per_eV_per_atom_of_its_element": {"Sr 4d": 0.37, "Pd 4d": 0.28, "Bi 6s": 0.032, "Bi 6p": 0.56, "Sb 5s": 0.095, "Sb 5p": 0.29}}, "structure": {"cell": {"a": 4.793, "c": 10.748}, "sites": [["Sr", "2g", 0, 0.5, 0.2416], ["Pd", "1a", 0, 0, 0], ["Pd", "1b", 0.5, 0.5, 0], ["Pd", "2g", 0, 0.5, 0.6223], ["Bi", "1c", 0.5, 0.5, 0.5], ["Bi", "2g", 0, 0.5, 0.8736], ["Sb", "1d", 0, 0, 0.5]], "relaxed_in": "r²SCAN+rVV10", "starting_structure": "a calculated one from the Alexandria database"}, "ground_state": {"method": "r²SCAN+rVV10", "program": "our DFT code", "energy_above_hull_meV_per_atom": 21, "magnetic_order": "none"}, "notes_on_the_results": {"notes": ["Within 1.5 eV of the Fermi level the density of states, per eV and atom and averaged over about 0.1 eV, is highest (0.69) at −1.00 eV. Within 1.5 eV of the Fermi level it is lowest (0.22) at the upper end of that range."]}, "run_times": {"this_property": ["Our DFT code, r²SCAN+rVV10 single point with density of states, 2 runs (10 atoms, 256 k-points, 1,176-point k-mesh for the density of states): 44 to 45 s each on 16 vCPUs (AMD EPYC).", "Of these, the runs added for the analysis of the shells (methods run: r²SCAN+rVV10) used 12 vCPU-minutes.", "Of these, the runs added for the analysis of the Fermi level (methods run: r²SCAN+rVV10) used 12 vCPU-minutes.", "A calculation may also rest on runs that weren't added for it."]}}